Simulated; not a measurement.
{"material": "amorphous Al₆₈Hf₂₇La₅ oxide", "family": "amorphous high-κ oxides", "design": {"base": "Al", "second": "La", "second_percent": 5, "third": "Hf", "third_percent": 27, "fourth": null, "fourth_percent": 0, "nitrogen": 0}, "nominal_atomic_percent": {"Al": 25.81, "Hf": 10.25, "La": 1.9, "O": 62.05}, "method": "One cell of this glass, which learned potentials quenched from the melt and DFT then relaxed. One cell's values scatter about the glass's. Springs kept the hot anions from pairing. So fast a quench leaves more disorder than a real glass has, and the composition may really crystallise or unmix. VASP then calculated the cells in r²SCAN+rVV10 at one k-point, without spin. A cell counts as relaxed if no force is over 0.15 eV/Å. A learned potential proposes how the ions follow a strain or a field, and directions in which it slides are pinned. That can leave one cell's modulus a fifth too high. The moduli are Voigt's averages, an upper bound. Neighbours are counted within 1.32 times the cation's usual distance to its three nearest anions, and their means are over the cations. The mean bond length averages each kind of bond's median. The formation energy is from the elements' crystals and molecules, whose runs had their own cutoff and k-meshes, with no correction. The electrons' responses are plain r²SCAN's. The spectrum is of independent electrons on a finer mesh, with the empty bands raised by HSE06's shift. Tauc's line is fitted where α is 30,000 to 200,000 per cm, and no gap is given where it ends well below the cells' lowest transitions. The index is at 633 nm, from ε∞ in a finite field, with that spectrum's dispersion.", "check_against_measurements": {"summary": "Against measurements on dense films and bulk glasses of oxides and oxynitrides, this method's mean error, and its root-mean-square error in a change, were: density 1% low and 5% (45 cases); Young's modulus 18% low and 21% (29 cases); index 1% high and 3% (34 cases); dielectric constant κ 3% low and 37% (76 cases); Tauc gap 13% low and 23% (31 cases, and 1 with no value). Over amorphous materials of all sorts, they were 1% high and 2% for 50 bond lengths, and 1% high and 13% for 53 coordination numbers. No formation energy or thermal conductivity was compared.", "properties": {"density": {"bar": "met", "least_change_taken_as_resolved": "12%"}, "Young's modulus": {"bar": "missed, with an error in a change of 21% (23% among films), against a bar of 11% and 64% for predicting no change", "least_change_taken_as_resolved": "26%"}, "refractive index": {"bar": "missed, with an error in a change of 4.1% among films, against a bar of 3.5% and 19% for predicting no change", "least_change_taken_as_resolved": "7%"}, "dielectric constant κ": {"bar": "missed, with an error in a change of 37% (45% among films), against a bar of 15% and 90% for predicting no change", "least_change_taken_as_resolved": "57%"}, "Tauc gap": {"bar": "missed, with an error in a change of 23%, against a bar of 9% and 39% for predicting no change", "least_change_taken_as_resolved": "26%"}, "mean bond length": {"bar": "missed, with an error in a change of 2.7% among films, against a bar of 2% and 22% for predicting no change", "least_change_taken_as_resolved": "4%"}, "mean coordination number": {"bar": "missed, with an error in a change of 13% (15% among films), against a bar of 10% and 69% for predicting no change", "least_change_taken_as_resolved": "17%"}}}, "atoms_in_the_cell": {"Al": 26, "Hf": 11, "La": 2, "O": 64}, "density_g_per_cm3": 5.513, "youngs_modulus_gpa": 138.029, "mean_coordination": 5.282, "mean_bond_length_angstrom": 1.956, "formation_energy_ev_per_atom": -3.389, "static_dielectric_constant": 12.406, "refractive_index": 1.829, "tauc_gap_ev": 5.987, "bulk_modulus_gpa": 114.083, "shear_modulus_gpa": 53.155, "electronic_dielectric_constant": 3.277, "hse06_gap_between_levels_at_gamma_ev": 5.654, "failures": [], "structure_from_the_learned_potential": {"cubic_cell_side_angstrom": 10.616, "positions_angstrom": {"Al": [[1.454, 4.434, 6.986], [4.687, 4.475, 3.552], [2.969, 6.362, 4.993], [6.987, 3.969, 1.692], [9.465, 5.281, 5.018], [0.667, 6.47, 2.435], [6.863, 8.212, 8.801], [8.224, 2.149, 9.154], [2.484, 3.006, 4.882], [6.022, 8.44, 1.382], [3.532, 7.802, 2.678], [10.228, 3.515, 3.012], [4.46, 8.722, 5.693], [7.059, 9.721, 5.099], [10.068, 2.725, 6.165], [2.295, 2.896, 1.643], [9.585, 3.865, 0.082], [0.729, 1.038, 4.039], [7.091, 5.405, 9.338], [7.8, 7.077, 6.222], [2.131, 8.012, 10.542], [4.571, 5.45, 0.949], [5.895, 0.52, 7.219], [2.809, 0.606, 6.622], [6.397, 6.568, 3.887], [8.58, 8.751, 3.008]], "Hf": [[0.2, 8.526, 4.738], [1.772, 8.107, 7.434], [8.183, 1.105, 2.152], [6.053, 0.171, 10.11], [9.342, 10.541, 6.966], [4.035, 6.224, 8.329], [1.69, 4.855, 10.143], [0.558, 0.879, 9.554], [3.008, 0.073, 0.822], [9.622, 6.155, 8.086], [3.529, 2.571, 8.798]], "La": [[9.603, 8.494, 10.556], [4.917, 0.964, 3.669]], "O": [[5.189, 10.039, 1.319], [0.913, 9.959, 3.663], [1.918, 5.934, 7.965], [8.324, 6.705, 9.741], [2.244, 6.741, 3.228], [6.267, 4.986, 2.919], [10.365, 5.014, 9.603], [3.078, 9.506, 6.616], [5.376, 10.262, 5.659], [3.049, 8.064, 9.035], [8.774, 3.849, 1.684], [9.37, 3.506, 4.693], [5.861, 9.688, 8.38], [10.214, 1.035, 5.459], [3.907, 7.148, 6.5], [7.638, 1.178, 0.17], [1.308, 9.669, 10.332], [3.349, 1.468, 2.158], [4.616, 6.106, 4.26], [7.13, 10.554, 3.508], [1.588, 7.339, 5.561], [8.776, 9.087, 4.765], [8.09, 8.362, 7.52], [1.965, 0.999, 8.158], [6.376, 7.974, 5.356], [7.791, 5.96, 4.777], [0.994, 6.814, 0.675], [2.862, 8.729, 1.366], [10.068, 7.74, 2.857], [1.42, 2.825, 3.39], [8.032, 3.878, 9.597], [4.246, 3.093, 4.464], [7.693, 5.727, 7.503], [9.825, 2.231, 10.137], [0.353, 9.373, 6.587], [8.865, 9.857, 1.701], [10.26, 4.604, 6.779], [4.087, 8.779, 3.968], [0.17, 7.713, 8.673], [6.549, 2.369, 2.325], [3.388, 6.0, 10.357], [9.658, 6.865, 6.001], [1.758, 3.551, 8.558], [6.133, 4.857, 0.316], [4.418, 4.285, 8.26], [4.153, 0.9, 9.993], [9.955, 1.687, 2.83], [7.095, 7.828, 2.678], [2.51, 1.127, 4.953], [6.94, 8.839, 10.507], [6.609, 1.527, 8.569], [4.31, 1.446, 7.19], [9.291, 1.942, 7.622], [2.496, 4.764, 5.516], [3.064, 3.361, 0.023], [1.251, 2.845, 6.182], [4.858, 7.113, 1.647], [5.846, 6.766, 8.958], [3.674, 4.436, 2.125], [0.752, 4.012, 1.18], [1.501, 1.425, 0.619], [7.5, 0.283, 6.362], [9.591, 10.347, 8.991], [10.505, 5.272, 3.474]]}}, "structure_relaxed_by_dft": {"cubic_cell_side_angstrom": 10.611, "positions_angstrom": {"Al": [[1.449, 4.425, 6.982], [4.693, 4.467, 3.558], [2.972, 6.354, 4.989], [6.985, 3.973, 1.693], [9.463, 5.269, 5.02], [0.666, 6.458, 2.425], [6.881, 8.2, 8.801], [8.217, 2.137, 9.166], [2.485, 3.003, 4.877], [6.016, 8.435, 1.385], [3.521, 7.812, 2.668], [10.237, 3.518, 3.003], [4.458, 8.716, 5.692], [7.056, 9.715, 5.104], [10.061, 2.707, 6.17], [2.301, 2.903, 1.645], [9.569, 3.88, 0.078], [0.725, 1.031, 4.036], [7.074, 5.401, 9.328], [7.805, 7.086, 6.206], [2.125, 8.019, 10.527], [4.56, 5.446, 0.948], [5.895, 0.521, 7.216], [2.803, 0.606, 6.617], [6.394, 6.562, 3.89], [8.567, 8.746, 3.012]], "Hf": [[0.203, 8.498, 4.73], [1.774, 8.107, 7.427], [8.177, 1.106, 2.16], [6.051, 0.162, 10.1], [9.331, 10.511, 6.974], [4.034, 6.221, 8.325], [1.692, 4.852, 10.131], [0.548, 0.901, 9.54], [3.004, 0.081, 0.805], [9.612, 6.16, 8.084], [3.534, 2.569, 8.794]], "La": [[9.614, 8.496, 10.572], [4.904, 0.951, 3.664]], "O": [[5.176, 10.034, 1.31], [0.904, 9.946, 3.654], [1.92, 5.918, 7.964], [8.308, 6.715, 9.725], [2.24, 6.743, 3.223], [6.265, 4.99, 2.915], [10.358, 5.021, 9.604], [3.081, 9.503, 6.612], [5.372, 10.254, 5.663], [3.049, 8.06, 9.028], [8.773, 3.876, 1.684], [9.376, 3.496, 4.693], [5.873, 9.675, 8.368], [10.203, 1.021, 5.46], [3.904, 7.147, 6.498], [7.626, 1.182, 0.177], [1.307, 9.681, 10.309], [3.355, 1.478, 2.14], [4.621, 6.098, 4.27], [7.133, 10.543, 3.513], [1.599, 7.329, 5.56], [8.766, 9.064, 4.775], [8.107, 8.368, 7.511], [1.958, 0.996, 8.143], [6.37, 7.971, 5.358], [7.8, 5.965, 4.769], [0.998, 6.817, 0.67], [2.85, 8.732, 1.356], [10.054, 7.733, 2.836], [1.421, 2.827, 3.384], [8.026, 3.882, 9.583], [4.246, 3.083, 4.466], [7.677, 5.74, 7.49], [9.812, 2.24, 10.156], [0.352, 9.359, 6.573], [8.852, 9.858, 1.708], [10.247, 4.59, 6.788], [4.078, 8.777, 3.967], [0.178, 7.706, 8.671], [6.552, 2.375, 2.338], [3.387, 5.994, 10.345], [9.671, 6.856, 6.003], [1.757, 3.54, 8.553], [6.125, 4.856, 0.317], [4.427, 4.283, 8.265], [4.159, 0.909, 9.977], [9.951, 1.689, 2.829], [7.082, 7.824, 2.684], [2.503, 1.119, 4.943], [6.934, 8.835, 10.508], [6.61, 1.52, 8.564], [4.309, 1.446, 7.18], [9.307, 1.921, 7.643], [2.492, 4.759, 5.512], [3.073, 3.371, 0.023], [1.25, 2.834, 6.176], [4.844, 7.113, 1.642], [5.84, 6.769, 8.959], [3.666, 4.439, 2.135], [0.754, 4.018, 1.189], [1.503, 1.436, 0.607], [7.496, 0.291, 6.358], [9.574, 10.342, 9.007], [10.502, 5.274, 3.478]]}}, "run_times": ["melt and quench on the learned potential PET-MAD-S 1.6 (with VASP's single points, to correct its pressure), 6 runs (100 to 103 atoms): 7,038 to 7,740 s each on 4 vCPUs (AMD EPYC).", "r²SCAN+rVV10 relaxation in VASP, 6 runs (100 to 103 atoms): 276 to 855 s each on 16 vCPUs (AMD EPYC, Intel Xeon).", "r²SCAN response to a field in VASP, 4 runs (100 to 103 atoms): 744 to 2,358 s each on 16 vCPUs (AMD EPYC, Intel Xeon).", "r²SCAN+rVV10 force constants in VASP, 4 runs (100 to 103 atoms): 544 to 858 s each on 16 vCPUs (AMD EPYC).", "r²SCAN+rVV10 elastic constants in VASP, 6 runs (100 to 103 atoms): 715 to 1,342 s each on 16 vCPUs (AMD EPYC).", "HSE06 levels in VASP, 4 runs (100 to 103 atoms): 125 to 291 s each on 16 vCPUs (AMD EPYC, Intel Xeon).", "r²SCAN optical spectrum in VASP, 4 runs (100 to 103 atoms): 543 to 731 s each on 16 vCPUs (AMD EPYC)."]}